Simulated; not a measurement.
{"what": "the Hf 4f and O 1s XPS lines at a defect", "defect": "a vacancy of O", "place": "4.4 Å from the electrode's outer plane at interface 1, in the monoclinic HfO₂", "stack": "monoclinic HfO₂(010) between TiN(001) electrodes", "series": ["XPS lines: A vacancy of O (4-fold in the interior), in a stack of monoclinic HfO₂(010) between TiN(001) electrodes, by its depth"], "model": "The clean cell has 288 atoms and an area of 107 Å², with sides of 10.6 and 10.7 Å. It repeats the electrode and the oxide with no vacuum, so it's a shorted capacitor with two interfaces, whose outer planes of metal are 21.5 Å apart. The electrode is 5 atomic planes of rock-salt TiN(001). It's strained by +2.5% and −3.0% in the plane, to fit the oxide, which has r²SCAN's lattice. The oxide has its exact formula, with no further oxygen for the electrode. From interface 1 to 2, its planes of 8 cations have 12, 12, 16, 16, 16, 16, 13 and 11 O atoms before, between and after them. The electrode has drawn O outwards, so that the oxide's outer layers are rebuilt and have O vacancies of their own. The learned potential PET-MAD annealed its faces from 2200 K, with springs that kept the electrode whole and the layers from mixing. r²SCAN took the lowest of 3 such stacks, tried 14 local disturbances on it (none of the last round lowered it by over 0.06 eV), and relaxed its atoms and period. It is one model, and a real interface has many structures. ", "method": "XPS binding energies by ΔSCF in VASP 6.6.1, with plane waves to 420 eV and PAW potentials, in the meta-GGA r²SCAN, the meta-GGA LAK and the GGA PBEsol, each self-consistent. A binding energy is the total energy with one core electron taken from one atom, less the ground state's, with the atoms held. The valence electrons relax about the hole. The hole is spherical and has no spin, and the other core electrons are frozen, so there are no multiplets, spin–orbit splittings, satellites or widths. The structures were relaxed beforehand in our DFT code's r²SCAN. The runs have the one k-point (¼, ¼, 0), 0.2 eV of Gaussian smearing and no spin. The electron goes to the Fermi level, so the cell stays neutral. The hole's periodic images are removed by this study's own model of a Gaussian charge between grounded plates, with the oxide's calculated optical permittivity. The metal's electrons screen the hole, partly on its own atom, whose gain is counted in the bands within about 1 eV of the Fermi level. Holes are made only in the metal and within about 5.5 Å of it, since in so small a cell a further one and its images can pull the oxide's conduction band down to the Fermi level. The defect has the lowest form that a search found near its site, from starts that were built by rule or proposed by learned potentials. It's named as it was built, and its bonds show what it became. Only a few of the added and near atoms have a hole. Most near ones were picked for a bond to an added atom or for the largest change of their potential in our DFT code, so they aren't typical. The Fermi level sets its charge. Its own images are removed by that model too, with the static permittivity and a charge that is fitted to the far atoms' levels. The PAW files are Hf_sv_GW, N, O and Ti_sv. Where mixing didn't settle, a run went on by direct minimisation, and any error from FEXCP is that first try's.", "known_errors": "Against measurements, this study's HSE06 values (r²SCAN's at metals) were off on average by 0.32 eV (28.4%) in 55 shifts of atoms at interfaces or defects (with the right sign in 50 of the 51 of 0.3 eV or more), 0.33 eV (12.1%) in 16 shifts between layers (with the right sign in 16 of the 16 of 0.3 eV or more) and 0.42 eV (42% of a typical shift of 1 eV) in 38 lines counted from another element's or from a metal's Fermi level. Our marks are 25% with nine right signs in ten for each of the first two groups, and 0.5 eV for the third. By those, the first misses. Without GeO₂'s values, whose miss led us to change Ge's PAW file, the first group was 0.29 eV (26.6%) off, and the first misses. 49 more measured values have no calculated one. A measured peak's assignment to a bonding is itself often inferred, and some were measured on another shell, as Ga's and Ge's 3d. Of the shifts in the first two groups, O's 12 were 0.50 eV (32.1%) off. As a test of the frozen core, HSE06's shifts between gas molecules were set against all-electron ΔSCF in PySCF: Hf 4f was, on average over 3 shifts, 0.29 eV (21%) too large; O 1s was, on average over 15 shifts, 0.02 eV (1%) off. The oxide's binding energies include this model's interface dipole, and are probably too high: against 18 measurements, such stacks' barriers for electrons in our DFT code's HSE06 were 0.8 eV off on average (25%) with oxidised interfaces and 1.3 eV (42%) with stoichiometric ones, mostly too low. In r²SCAN, in two stacks on Ru, a 4 × 4 mesh of k-points lowered the metal's line by 0.12 to 0.13 eV, which can be most of a metal atom's shift, and six of the oxide's by up to 0.06 eV (6% of a shift of 1 eV). In four stacks, twice the area moved eight of the oxide's lines by −0.07 to +0.12 eV. It raised most those whose hole draws part of an electron into the oxide, as happens where the barrier is low. ", "notes": ["The electrode has drawn O outwards, so that the oxide's outer layers are rebuilt and have O vacancies of their own. ", "No value is given where the hole and its periodic images pull an empty level of the oxide down to the Fermi level, and so draw electrons from the metal, which sudden photoemission need not do. That is so in r²SCAN, LAK and PBEsol for Hf254 in the clean stack, Hf156 in the clean stack, Hf253 in the clean stack, Hf155 in the clean stack and Hf155 with the defect.", "A hole within 3.5 Å of the metal can take much of an electron from it. Its value is then that of this well-screened state, which lies up to about 1 eV under the poorly screened one, may hold only part of the line's intensity, and doesn't count in a mean line. That is so in r²SCAN, LAK and PBEsol for Hf129 in the clean stack, and in LAK for Hf129 with the defect."], "conventions": "A shift is positive where the binding energy is higher, and counts from a layer's mean line in the clean stack: Hf 4f and O 1s from that of the monoclinic HfO₂(010). A mean line is that of the layer's regular inner atoms, with their mean initial state and the mean screening of up to three of them. In the oxide they are those 3 to 5.5 Å from the metal, which screens them more than it would a thick film, and so unevenly that this zero is uncertain by a few tenths of an eV. A shift's initial-state part is that of the core's Kohn–Sham level in the ground state, and its final-state part is the rest, which comes from how the hole is screened. Each binding energy is calculated as a difference from the same line in a gas, and put on an absolute scale by the measured O 1s at 539.9 eV in H₂O (as given in Huang, J. Chem. Theory Comput., 20, 7990, 2024). A shift uses no measured value. Bader charges are our DFT code's, in r²SCAN, without the hole. Atoms keep their numbers in the clean stack. A depth counts from the plane that divides two layers, which an interface's own atoms can lie on either side of. Added atoms follow the last. A change is an atom's binding energy with the defect, less its own in the clean stack. Places in Å count from the defect's centre, with z across the layers.", "mean_lines_of_the_clean_stack": [{"line": "Hf 4f", "layer": "monoclinic HfO₂(010)", "inner_atoms": 9, "of_which_a_hole_counts_in_the_mean": 0, "shift_eV": "the zero", "standard_deviation_of_their_initial_state_shifts_in_PBEsol_eV": 0.33}, {"line": "O 1s", "layer": "monoclinic HfO₂(010)", "inner_atoms": 25, "of_which_a_hole_counts_in_the_mean": 3, "shift_eV": "the zero", "O 1s binding energy from the Fermi level, eV": {"r²SCAN": 531.34, "LAK": 531.37, "PBEsol": 531.31}, "standard_deviation_of_their_initial_state_shifts_in_PBEsol_eV": 0.31, "part of the line that is screening by the other layers, in the continuum model, eV": -0.27}], "the_same_atoms_in_the_clean_stack": [{"atom": "Hf155", "place": "5.4 Å into the monoclinic HfO₂(010) from the electrode's outer plane at interface 1", "bonds_angstrom": {"O151": 2.062, "O145": 2.066, "O171": 2.083, "O141": 2.089, "O163": 2.101, "O167": 2.16}, "bader_charge": 2.7}, {"atom": "O140", "place": "4.3 Å into the monoclinic HfO₂(010) from the electrode's outer plane at interface 1", "bonds_angstrom": {"Hf156": 1.92, "Hf136": 2.078}, "bond_angles_degrees": [168], "bader_charge": -1.31, "O 1s shift, eV": {"r²SCAN": -0.57, "LAK": -0.52, "PBEsol": -0.58}, "parts_of_PBEsol's_shift_eV": {"initial_state": -0.51, "final_state": -0.07}, "O 1s binding energy from the Fermi level, eV": {"r²SCAN": 530.77, "LAK": 530.84, "PBEsol": 530.73}, "its_gain_of_electrons_with_the_hole_in_r²SCAN": 0.0}, {"atom": "Hf129", "place": "2.8 Å into the monoclinic HfO₂(010) from the electrode's outer plane at interface 1", "bonds_angstrom": {"O137": 2.016, "O123": 2.053, "O126": 2.057, "O145": 2.156, "O122": 2.315, "O125": 2.375, "O141": 2.432, "N101": 2.704}, "bader_charge": 2.71, "Hf 4f binding energy from the Fermi level, less that of gaseous HfF₄ from the vacuum, eV": {"r²SCAN": -8.12, "LAK": -7.93, "PBEsol": -8.2}, "its_gain_of_electrons_with_the_hole_in_r²SCAN": 0.43}], "with_the_defect": [{"place": "4.4 Å into the monoclinic HfO₂(010) from the electrode's outer plane at interface 1", "new_bonds_angstrom": {"O140–Hf158": 2.26}, "atoms_with_a_hole": [{"atom": "Hf155", "which": "2.1 Å from the defect's centre", "place": "5.4 Å into the monoclinic HfO₂(010) from the electrode's outer plane at interface 1", "bonds_angstrom": {"O151": 2.052, "O145": 2.053, "O171": 2.079, "O163": 2.132, "O167": 2.181}, "bader_charge": 2.15}, {"atom": "O140", "which": "2.4 Å from the defect's centre", "place": "4.5 Å into the monoclinic HfO₂(010) from the electrode's outer plane at interface 1", "bonds_angstrom": {"Hf156": 2.018, "Hf136": 2.157, "Hf158": 2.263}, "bond_angles_degrees": [100, 107, 153], "bader_charge": -1.36, "O 1s shift, eV": {"r²SCAN": -0.26, "LAK": -0.26, "PBEsol": -0.24}, "parts_of_PBEsol's_shift_eV": {"initial_state": -0.12, "final_state": -0.12}, "O 1s binding energy from the Fermi level, eV": {"r²SCAN": 531.08, "LAK": 531.11, "PBEsol": 531.08}, "its_gain_of_electrons_with_the_hole_in_r²SCAN": 0.0, "change_eV": {"r²SCAN": 0.31, "LAK": 0.26, "PBEsol": 0.34}, "parts_of_PBEsol's_change_eV": {"initial_state": 0.39, "final_state": -0.05}}, {"atom": "Hf129", "which": "2.5 Å from the defect's centre", "place": "2.8 Å into the monoclinic HfO₂(010) from the electrode's outer plane at interface 1", "bonds_angstrom": {"O137": 2.001, "O123": 2.055, "O126": 2.078, "O145": 2.121, "O125": 2.325, "O122": 2.356, "N101": 2.641}, "bader_charge": 2.6, "Hf 4f binding energy from the Fermi level, less that of gaseous HfF₄ from the vacuum, eV": {"r²SCAN": -8.53, "LAK": -8.33, "PBEsol": -8.59}, "its_gain_of_electrons_with_the_hole_in_r²SCAN": 0.31, "change_eV": {"r²SCAN": -0.41, "LAK": -0.4, "PBEsol": -0.39}, "parts_of_PBEsol's_change_eV": {"initial_state": -0.3, "final_state": -0.09}}], "near_atoms_angstrom": {"Hf136": [-0.82, -1.07, -1.46], "Hf158": [-1.33, 0.71, 1.38], "Hf155": [1.31, -1.25, 0.99], "O140": [-2.24, -0.97, 0.16], "Hf129": [1.63, 0.95, -1.6], "O151": [-0.03, -2.5, 0.06], "O126": [-0.33, 1.16, -2.25], "O171": [0.05, -0.61, 2.51], "O145": [2.6, 0.03, 0.04], "O137": [1.12, 2.37, -0.28], "O123": [1.15, -0.96, -2.17], "O138": [-2.07, 1.92, 0.01], "O162": [0.33, 1.9, 2.09], "O146": [-2.66, -0.04, -2.24], "Hf134": [-2.1, 2.03, -1.97], "O167": [2.69, -0.5, 2.5], "O168": [-2.69, -0.53, 2.56]}, "PBEsol's initial-state changes of the near atoms' lines, with no hole, eV": {"Hf136 4f": -0.16, "Hf158 4f": -0.03, "Hf155 4f": -0.25, "O140 1s": 0.39, "Hf129 4f": -0.3, "O151 1s": 0.08, "O126 1s": 0.19, "O171 1s": -0.04, "O145 1s": 0.09, "O137 1s": -0.04, "O123 1s": 0.11, "O138 1s": -0.05, "O162 1s": -0.16, "O146 1s": -0.08, "Hf134 4f": 0.01, "O167 1s": -0.04, "O168 1s": -0.04}}], "agreement_of_the_functionals_on_the_changes": {"margin": 0.1, "all methods": {"on_each_atom's_sign": {"agree": 2, "disagree": 0}, "on_each_pair's_order": {"agree": 1, "disagree": 0}}, "LAK against r²SCAN": {"on_each_atom's_sign": {"agree": 2, "disagree": 0}, "on_each_pair's_order": {"agree": 1, "disagree": 0}, "mean_difference": -0.02, "mean_absolute_difference_as_percent_of_the_mean_size": 8.3, "mean_absolute_difference_in_changes_between_atoms_as_percent_of_their_mean_size": 8.3}, "PBEsol against r²SCAN": {"on_each_atom's_sign": {"agree": 2, "disagree": 0}, "on_each_pair's_order": {"agree": 1, "disagree": 0}, "mean_difference": 0.025, "mean_absolute_difference_as_percent_of_the_mean_size": 6.9, "mean_absolute_difference_in_changes_between_atoms_as_percent_of_their_mean_size": 1.4}}, "median minutes for one hole on 32 CPUs, with each functional starting from the last one's orbitals": {"PBEsol": 16.3, "r²SCAN": 15.4, "LAK": 26.1}, "run_times": ["single points of the ground state in VASP, in PBEsol, then r²SCAN, then LAK, 2 runs (287 to 288 atoms): 3,552 to 6,211 s each on 32 vCPUs (AMD EPYC, Intel Xeon).", "single points with a core hole in VASP, in PBEsol, then r²SCAN, then LAK, 12 runs (287 to 288 atoms): 1,658 to 11,278 s each on 32 vCPUs (AMD EPYC, Intel Xeon)."]}